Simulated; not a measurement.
{"formula": "Ca3In2Si3O12", "space_group": "Ia-3d", "property": "point defect", "of": {"defect": "Si vacancy"}, "method": {"name": "r²SCAN supercell at one k-point, searched from several starting structures in PBEsol, corrected for its size, and set against HSE06's band edges", "program": "VASP 6.6.1, with our DFT code for the band edges and the permittivity, our DFT code for the search for higher spins, and pydefect 0.10.1 for the correction", "known_error": "This sort of defect wasn't checked systematically, but donors' levels deeper than 0.1 eV were 0.4 eV from measured ones on average, and anion vacancies' 0.6 eV, and localised holes were up to 0.8 eV too deep; formation energies were 0.5 eV off for Schottky and Frenkel pairs, nearly all in halides, and a like calculation of neutral oxygen vacancies was 0.8 eV off."}, "notes": ["At a charge of −2 or above, the vacancy's holes can bond the anions around it in many ways. So further starting structures brought those anions together, or moved one towards the empty site. The most promising new structures, if any, were also relaxed in r²SCAN, and count where it finds them clearly lower. A still lower one isn't ruled out.", "The remaining notes are on the crystal's structure and ground state.", "The gap in r²SCAN is typically 20 to 30% too narrow, by our tests."], "caution": "Some of these results are doubtful; see the notes after them.", "values": {"host_band_gap_eV": 5.66, "stable_charges": [3, 2, 1, 0, -3, -4], "further_charges_may_be_stable": true, "transition_levels": [{"charges": "+3/+2", "above_valence_band_eV": 0.53, "below_conduction_band_eV": 5.13}, {"charges": "+2/+1", "above_valence_band_eV": 1.69, "below_conduction_band_eV": 3.97}, {"charges": "+1/0", "above_valence_band_eV": 2.31, "below_conduction_band_eV": 3.35}, {"charges": "0/-3", "above_valence_band_eV": null, "below_conduction_band_eV": null}, {"charges": "-3/-4", "above_valence_band_eV": null, "below_conduction_band_eV": null}], "formation_energy_with_fermi_level_at_valence_band_top_eV": {"+3": 1.78, "+2": 2.31, "+1": 4.0, "0": 6.31, "-1": 9.32, "-2": 12.4, "-3": null, "-4": null}, "formation_energy_with_fermi_level_in_mid_gap_eV": 6.31, "growth_for_these_energies": {"favours_the_defect": "most", "chemical_potentials_from_elements_at_0_K_eV": {"Si": -7.54}, "in_equilibrium_with": ["O₂ gas at 1000 K and 1 bar", "solid In₂O₃ from the Materials Project", "solid Ca₂SiO₄ from the Materials Project"]}, "opposite_growth": {"chemical_potentials_from_elements_at_0_K_eV": {"Si": -2.63}, "in_equilibrium_with": ["elemental In", "solid CaSiO₃ from the Materials Project", "solid SiO₂ from the Materials Project"], "adds_to_formation_energy_eV": 4.9}, "unpaired_electrons": {"+3": 1, "+2": 0, "+1": 1, "0": 0, "-3": null, "-4": null}, "capture_of_a_carrier": {"charge_before": -1, "captures": "hole", "zero_phonon_line_eV": 3.01, "relaxation_energy_eV": 1.77, "mean_phonon_energy_meV": 36, "huang_rhys_factor": 49.2, "classical_barrier_to_nonradiative_capture_eV": 0.22, "emission_peak_if_radiative_eV": 1.24, "emission_width_at_300_K_eV": 0.77}}, "structure": {"cell": {"a": 12.331}, "sites": [["Ca", "24c", 0.125, 0, 0.25], ["In", "16a", 0, 0, 0], ["Si", "24d", 0.375, 0, 0.25], ["O", "96h", 0.0404, 0.0528, 0.6611]], "relaxed_in": "r²SCAN", "starting_structure": "a calculated one from the Materials Project"}, "ground_state": {"method": "r²SCAN", "program": "our DFT code", "energy_above_hull_meV_per_atom": 0, "magnetic_order": "none"}, "notes_on_the_results": {"notes": ["Charges from +4 to −4 were calculated, in a supercell of 80 atoms whose images lie 10.7 Å apart. There, at one mean-value k-point, away from Γ, VASP relaxed 60 defect structures with PBEsol, and then, with r²SCAN, the best at each charge that the defect held. A relaxation stops, often at its first step in the second functional, once it is predicted to gain under 4 meV more in the first or 8 meV in the second, and that gain is counted. One that runs out of steps may have up to 50 meV left. The size correction (after Kumagai and Oba) uses a static permittivity of 9.6.", "Aligned by the mean electrostatic potential, HSE06's valence-band top lies 0.81 eV below r²SCAN's, and its conduction-band bottom 0.27 eV above r²SCAN's, whose gap is 4.59 eV with the supercell's settings. Unless it is said below, a deep level stays put while those edges move, so its depth changes by that edge's shift.", "The level (0/−3) isn't settled, since if the localised hole comes out too deep, it comes out too near the valence band. The crossing (0/−4) doesn't depend on that, and lies 3.24 eV above the valence-band top. At the level (−3/−4) the hole is localised on a single O (one with 2 Ca and 1 In neighbours). Its energy is taken from the orbital that it empties, in the distorted cell with that orbital filled, since r²SCAN would spread it out, and moves with the valence-band top from r²SCAN to HSE06.", "At a charge of −4, its 4 nearest O (at first 1.65 Å away) move about 0.5 Å outwards. At a charge of 0, one O atom nearby moves 2.1 Å, into the empty site, and then has 2 O at 1.47 to 1.51 Å. At a charge of +1, with one unpaired electron and 77% of the atoms' spin on two O, one O atom nearby moves 1.8 Å, into the empty site, and then has 2 O at 1.40 to 1.44 Å. At a charge of +2, one O atom nearby moves 1.4 Å, into the empty site, and then has 2 O at 1.43 Å, while one other O atom moves 1.3 Å towards the site, and 4 atoms have between them formed 3 O–O bonds of 1.43 Å. At a charge of +3, with one unpaired electron and 91% of the atoms' spin on four O, one O atom nearby moves 1.6 Å, into the empty site, and then has 1 O at 1.29 Å, while one other O atom moves 1.4 Å towards the site, and 4 atoms have between them formed 2 O–O bonds of 1.30 Å. At a charge of −3 the defect has the localised hole. 83% of its orbital is on one O. The O's bond to In, of 1.98 Å, lengthens by 0.09 Å, and its 2 bonds to Ca, of 2.12 to 2.16 Å, lengthen by between 0.14 and 0.18 Å.", "Where a closed shell's last filled and first empty orbitals lay close in energy and were at least partly localised, our DFT code relaxed it in r²SCAN both without spin and as a triplet. For the charge of +4, where they lay 0.27 eV apart, the triplet was then relaxed in VASP too, and there it lies 0.21 eV lower than the closed shell, and so takes its place. No state with opposed spins and no net moment was sought.", "At a charge of −1 the defect can capture a hole from the valence-band top, which frees 3.01 eV. The atoms then move, by 7.4 amu^½ Å in mass-weighted distance, and give 1.77 eV to phonons, so the emission peaks at 1.24 eV. Of that relaxation, 0.38 eV is the correction for the cell's size, mostly for the ions' polarisation beyond it. The motion and its forces are only those within the cell. By the forces that set off that motion, the phonons' mean energy is 36 meV, and so the Huang–Rhys factor is 49. That makes the band 0.60 eV wide at half its height in the cold, and 0.77 eV at 300 K. The two states' parabolas cross 0.22 eV up, which is the classical barrier to capture without light. Any error in HSE06's gap passes into these energies. This capture is at the level (0/−1), 3.01 eV above the valence-band top and 2.65 eV below the conduction-band bottom. That isn't among the levels above, since the state at a charge of −1 seems to miss being stable by 0.04 eV (which isn't settled) where it comes nearest. In that state, with one unpaired electron and 79% of the atoms' spin on two O, one O atom nearby moves 1.3 Å towards the site, and then has 1 O at 1.41 Å. Stiff modes rule the phonons' mean energy, so the Huang–Rhys factor is a lower bound. The hole is taken from its band's edge, though by this method it first traps itself in this crystal, by 0.88 eV, which would lower the zero-phonon line by as much. In our tests in GaN, this method's emission peaks were 0.15 to 0.9 eV too low.", "This method gives each carrier all of its band edge's move from r²SCAN to HSE06, or none of it, though a carrier may really take a part. Carriers that several atoms near the defect share are given none, which may leave the calculated state too low at a charge of +4, +3, +1 and −2. So the energy at a charge of +4 turns on that, and isn't settled.", "By this method a hole also traps itself in the perfect crystal, by 0.88 eV, so no more than the rest of its depth binds it to the defect.", "These numbers aren't settled, and are only for information. With the Fermi level at the valence-band top, the formation energy came out at 1.90 eV at a charge of +4. Counted from the valence-band top, the runs put the level (0/−3) at 2.97 eV.", "O₂ is taken as no richer than at 1000 K and 1 bar, and all else is at 0 K. With the Fermi level near enough to the conduction-band bottom its energy is below zero, so it would form until it had pushed the Fermi level back.", "The size correction reaches 4.4 eV, so the energy at a charge of −4 is less sure. The level (+3/+2) lies inside r²SCAN's own valence band, and would leave the gap if it moved with that edge to HSE06's. By this method, the last hole at a charge of +3 is bound hardly more deeply, if at all, than one that traps itself in the perfect crystal, which gains 0.88 eV with its self-interaction avoided. So it may belong or pass to the host, and that charge may not be stable. Only the nearest neighbours are listed, so longer bonds may be left out. HSE06 often makes so wide a gap too narrow, by a few tenths of an eV or, in the widest, by over 2 eV, so levels may lie further from one edge or both than is given, and one just inside the true gap may be missed. The edges' error also passes into the formation energies of charged states, and of those with a shallow or localised carrier.", "Separate calculations, on this crystal or similar ones, suggest that, at a charge of −3 or −4, the vacancy may have a lower structure than this search found, in which an atom of another element has left its own site for the empty one. So the values that this is estimated to change most aren't given, and others may be off by some tenths of an eV. The other values and notes are for the structures that were found, which may persist behind a barrier that wasn't calculated."]}, "run_times": {"this_property": ["Our DFT code, r²SCAN single point (80 atoms, 3×3×3 k-mesh): 11 s on 16 vCPUs (AMD EPYC).", "Our DFT code, HSE06 single point (80 atoms, 2×2×2 k-mesh): 2.9 min on 32 vCPUs (AMD EPYC).", "Our DFT code, r²SCAN single point with band energies (80 atoms, 3×3×3 k-mesh, bands at 4 k-points): 12 s on 16 vCPUs (AMD EPYC).", "Our DFT code, r²SCAN DFPT Γ-point phonons, permittivity and Born charges with their ground state (80 atoms, 3×3×3 k-mesh, further k-points of its own for the field's response): 5.4 min on 16 vCPUs (AMD EPYC).", "pydefect, finite-size charge corrections, 70 runs: 2 to 5 s each on 4 vCPUs, summing to 2.8 min.", "Our DFT code, r²SCAN relaxation of a supercell's atoms, to compare its spins, 2 runs (79 atoms, 1 k-point): 71 s (4 steps) and 4.1 min (spin-polarised, 5 steps) on 4 vCPUs (Intel Xeon).", "Its runs, timed or not, include those on the perfect crystal, and any on an element, but not those behind its hull of competing phases."]}}